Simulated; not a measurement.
{"formula": "Cu2O", "space_group": "Pn-3m", "property": "a dopant's or impurity's charge states, levels and formation energy", "of": {"defect": "In on Cu's site"}, "series": ["Guests on Cu's site in Cu2O (Pn-3m)", "In on Cu's site in different crystals"], "results": {"r²SCAN": {"method": {"name": "r²SCAN supercell at one k-point, searched from several starting structures in PBEsol, corrected for its size, and set against HSE06's band edges", "program": "VASP 6.6.1 for the supercells and the alignment of the band edges, and our DFT code for the host's permittivities, gap in HSE06 and competing phases, with our own scripts for the search, the relaxations and the size correction", "known_error": "As it's run here, against 16 measured levels of s and p elements on a site (12 in Si or Ge), this method was 0.09 eV off on average, or 7% of the gap (34% at worst), where guessing mid-gap is 31% off. That passed our mark. It gave no value for 2 more. The tests of the method as it's run here weren't blind: the calculation, and our rules for which values count, were refined after results on those cases had been seen, though nothing was fitted to them. Formation energies were checked only for 8 interstitial 3d metals in Si, and were 0.43 eV (16%) from measured ones on average, and mostly too low.", "formation_energies": "They are VASP's, all lowered by 0.03 eV, which is our DFT code's difference from it on single points at a charge of 0, each with its own elements. That is because VASP's PAW files here are lighter."}, "values": {"host_band_gap_in_HSE06_eV": 2.03, "stable_charges": [2, 1, 0], "further_charges_may_be_stable": true, "transition_levels": [{"charges": "+2/+1", "above_valence_band_eV": 0.2, "below_conduction_band_eV": 1.84}, {"charges": "+1/0", "above_valence_band_eV": 0.75, "below_conduction_band_eV": 1.28}], "formation_energy_with_fermi_level_at_valence_band_top_eV": {"+2": 1.6, "+1": 1.8, "0": 2.55}, "formation_energy_with_fermi_level_in_mid_gap_eV": 2.55, "growth_for_these_energies": {"favours_the_defect": "most", "chemical_potentials_from_elements_at_0_K_eV": {"In": -2.28, "Cu": 0.0}, "in_equilibrium_with": ["the phases into which the crystal would decompose, in its place", "elemental Cu", "solid CuO from the Materials Project", "solid In₂O₃ from the Materials Project"]}, "unpaired_electrons": {"+2": 0, "+1": 1, "0": 0}, "capture_of_a_carrier": {"charge_before": 1, "captures": "electron", "zero_phonon_line_eV": 1.28, "relaxation_energy_eV": 0.15, "mean_phonon_energy_meV": 35, "huang_rhys_factor": null, "classical_barrier_to_nonradiative_capture_eV": 2.16, "emission_peak_if_radiative_eV": 1.14, "emission_width_at_300_K_eV": 0.22}}, "bader_charges": {"method": "Bader's partition of r²SCAN's density in our DFT code, on VASP's structures and spins, in units of e. They are usually much smaller than formal charges.", "by_the_cell's_charge": {"+2": {"guest": 1.17, "atom_that_it_replaces": 0.57, "nearest_neighbours": [{"element": "O", "count": 2, "mean_charge": -1.14, "in_the_perfect_crystal": -1.15}]}, "+1": {"guest": 0.92, "atom_that_it_replaces": 0.57, "nearest_neighbours": [{"element": "O", "count": 2, "mean_charge": -1.15, "in_the_perfect_crystal": -1.15}]}, "0": {"guest": 0.7, "atom_that_it_replaces": 0.57, "nearest_neighbours": [{"element": "O", "count": 2, "mean_charge": -1.16, "in_the_perfect_crystal": -1.15}]}}}, "second_code": {"method": "Our DFT code repeated the stable states in r²SCAN as single points on VASP's structures and spins, with its own PAW files and its own energies of the elements. It then searched each for a lower electronic state, with the spin free and the atoms held. The structures, the band edges, any change in a larger supercell and any hydrogen-like estimate are taken from the first calculation, so those aren't checked.", "levels_above_valence_band": {"(+2/+1)": {"VASP_eV": 0.2, "dft_eV": 0.21, "difference_as_percent_of_the_gap": 0.7}, "(+1/0)": {"VASP_eV": 0.75, "dft_eV": 0.78, "difference_as_percent_of_the_gap": 1.5}}, "formation_energy_from_the_elements_in_mid_gap": {"VASP_eV": 0.3, "dft_eV": 0.27, "difference_as_percent": -9.7}, "search_by_charge": {"+2": "It found no state more than 0.05 eV lower.", "+1": "It found no state more than 0.05 eV lower.", "0": "It found no state more than 0.05 eV lower."}}, "g0w0": {"method": "Our DFT code ran G₀W₀ from r²SCAN, without spin–orbit coupling, on the host's own cell, with a k-mesh of 4×4×4, and on the defect's closed shells, with the supercell's 54 sites and one k-point. A closed shell's quasiparticle gives the level with the atoms held, and our own code corrects that for the cell's size, taking its charge as a point. VASP's energy of the relaxation that follows is added where an electron leaves, and subtracted where one arrives. A level that takes several electrons at once is the mean of its steps. These levels weren't converged in the cell's size or checked against measurements, and a d or f level can depend strongly on the functional from which G₀W₀ starts.", "host's_gap_eV": 1.7, "levels": {"(+1/0)": {"r²SCAN's_level_as_percent_of_HSE06's_gap": 37, "G₀W₀'s_level_above_its_valence_band_eV": 0.36, "as_percent_of_its_gap": 21, "steps": [{"from_charge": 0, "to_charge": 1, "G₀W₀'s_level_with_the_atoms_held_eV": 0.23, "r²SCAN's_relaxation_energy_eV": 0.13}]}}}}, "HSE06": {"method": {"name": "HSE06 supercell at one k-point, with the atoms relaxed from where r²SCAN left them after a search in PBEsol, and corrected for its size", "program": "Our DFT code, after the semilocal runs in VASP 6.6.1, with our own scripts for the search, the relaxations and the size correction", "known_error": "As it's run here, against 18 measured levels of s and p elements on a site (13 in Si or Ge), this method was 0.08 eV off on average, or 9% of the gap (36% at worst), and mostly too high, where guessing mid-gap is 32% off. That passed our mark. The tests of the method as it's run here weren't blind: the calculation, and our rules for which values count, were refined after results on those cases had been seen, though nothing was fitted to them."}, "values": {"host_band_gap_eV": 2.03, "stable_charges": [1, 0], "further_charges_may_be_stable": true, "transition_levels": [{"charges": "+1/0", "above_valence_band_eV": 0.56, "below_conduction_band_eV": 1.47}]}}, "DD-RSH-CAM": {"method": {"name": "DD-RSH-CAM supercell at one k-point, with the atoms relaxed from where r²SCAN left them after a search in PBEsol, and corrected for its size", "program": "Our DFT code, after the semilocal runs in VASP 6.6.1, with our own scripts for the search, the relaxations and the size correction", "known_error": "As it's run here, against 16 measured levels of s and p elements on a site (13 in Si or Ge), this method was 0.10 eV off on average, or 10% of the gap (42% at worst), and mostly too high, where guessing mid-gap is 31% off. That passed our mark. It gave no value for 2 more. The tests of the method as it's run here weren't blind: the calculation, and our rules for which values count, were refined after results on those cases had been seen, though nothing was fitted to them."}, "values": {"host_band_gap_eV": 2.34, "stable_charges": null, "transition_levels": [{"charges": "+1/0", "above_valence_band_eV": null, "below_conduction_band_eV": null}]}}}, "formation_energy_from_the_elements_in_mid_gap": {"about": "The guest comes from its element at 0 K, and any atom that it replaces returns to its own, so no compound limits their chemical potentials. The Fermi level is in the middle of HSE06's gap, and each method has its own lowest charge there. The elements have r²SCAN's structures and magnetic orders in each method, but for weak moments and moves worth under 0.05 eV, and any change that r²SCAN found in a larger supercell is added in each. Unless it's noted otherwise, the r²SCAN and rev-vdW-DF2 values are VASP's, shifted by our DFT code's difference from it on single points in r²SCAN. The HSE06 value comes from the same code and supercells as its levels, with no dispersion forces. The rev-vdW-DF2 value comes from single points in VASP on r²SCAN's structures and spins, at each charge within 0.5 eV of the lowest in r²SCAN. HSE06's and rev-vdW-DF2's formation energies haven't been checked against measurements.", "r²SCAN": {"program": "VASP, shifted towards our DFT code", "charge": 0, "energy_eV": 0.27}, "HSE06": {"program": "our DFT code", "charge": 0, "energy_eV": 0.92, "by_charge_with_fermi_level_at_valence_band_top_eV": {"+1": 0.36, "0": 0.92}}, "rev-vdW-DF2": {"program": "VASP, shifted towards our DFT code", "charge": 0, "energy_eV": 0.32}, "agreement": {"on_the_sign": "they agree", "spread_eV": 0.65, "spread_as_percent_of_the_mean_size": 129}}, "explaining_quantities": {"about": "These are for the first supercell, and the charges that came out stable, except those whose energy is only an estimate. Each functional relaxes from the last one's structure, and stops once it's predicted to gain under 8 meV more (16 in r²SCAN, after its first step), so distances may be a few hundredths of an Å off its own minimum, or still the last one's. One k-point can split bonds that should be equal, by as much as 6% for a soft centre in a narrow gap, and so a splitting of that size doesn't show a real distortion. A guest's move off its site may be false too. Orbitals are Kohn–Sham ones at the supercell's one k-point, which misses the band edges, and count from that functional's own valence-band top with no correction for the cell's charge, so they aren't transition levels. The nearest atoms needn't all be bonded.", "host_band_edges_on_r²SCAN's_structure_with_the_mean_potentials_aligned": {"r²SCAN": {"valence_band_top_eV": 0.0, "conduction_band_bottom_eV": 0.79}, "HSE06": {"valence_band_top_eV": -0.82, "conduction_band_bottom_eV": 1.21}}, "host_static_permittivity_in_r²SCAN_principal_values": [9.2, 9.2, 9.2], "r²SCAN": {"moments_and_shares": "within VASP's atomic spheres", "nearest_atoms_of_the_replaced_atom_Å": {"O": [1.84, 1.84]}, "by_charge": {"+2": {"nearest_atoms_Å": {"O": [2.12, 2.12]}, "guest_off_its_site_Å": 0.01, "largest_move_of_a_host_atom_Å": 0.29, "the_cell's_moment_μB": 0, "highest_filled_orbital": {"eV": -0.2, "percent_on_the_guest": 0}, "lowest_empty_orbital": {"eV": -0.01, "percent_on_the_guest": 14}}, "+1": {"nearest_atoms_Å": {"O": [2.21, 2.22]}, "guest_off_its_site_Å": 0.02, "largest_move_of_a_host_atom_Å": 0.4, "the_cell's_moment_μB": 1, "moment_on_the_guest_μB": 0.14, "highest_filled_orbital": {"eV": -0.11, "percent_on_the_guest": 14}, "lowest_empty_orbital": {"eV": 0.18, "percent_on_the_guest": 15}}, "0": {"nearest_atoms_Å": {"O": [2.28, 2.29]}, "guest_off_its_site_Å": 0.41, "largest_move_of_a_host_atom_Å": 0.45, "the_cell's_moment_μB": 0, "highest_filled_orbital": {"eV": 0.05, "percent_on_the_guest": 14}, "lowest_empty_orbital": {"eV": 1.31, "percent_on_the_guest": 2}}}}, "HSE06": {"moments_and_shares": "Hirshfeld's and Voronoi's, in our DFT code", "nearest_atoms_of_the_replaced_atom_Å": {"O": [1.84, 1.84]}, "by_charge": {"+1": {"nearest_atoms_Å": {"O": [2.17, 2.17]}, "guest_off_its_site_Å": 0.02, "largest_move_of_a_host_atom_Å": 0.35, "the_cell's_moment_μB": 1, "moment_on_the_guest_μB": 0.19, "highest_filled_orbital": {"eV": 0.14, "percent_on_the_guest": 21}, "lowest_empty_orbital": {"eV": 1.14, "percent_on_the_guest": 21}}, "0": {"nearest_atoms_Å": {"O": [2.28, 2.29]}, "guest_off_its_site_Å": 0.31, "largest_move_of_a_host_atom_Å": 0.47, "the_cell's_moment_μB": 0, "highest_filled_orbital": {"eV": 0.38, "percent_on_the_guest": 22}, "lowest_empty_orbital": {"eV": 2.5, "percent_on_the_guest": 6}}}}, "DD-RSH-CAM": {"moments_and_shares": "Hirshfeld's and Voronoi's, in our DFT code", "nearest_atoms_of_the_replaced_atom_Å": {"O": [1.84, 1.84]}, "by_charge": {"+1": {"is_settled": false, "nearest_atoms_Å": {"O": [2.19]}, "guest_off_its_site_Å": 0.02, "largest_move_of_a_host_atom_Å": 0.37, "the_cell's_moment_μB": 1, "moment_on_the_guest_μB": 0.01, "highest_filled_orbital": {"eV": 0.74, "percent_on_the_guest": 1}, "lowest_empty_orbital": {"eV": 2.46, "percent_on_the_guest": 18}}, "0": {"is_settled": false, "nearest_atoms_Å": {"O": [2.26, 2.27]}, "guest_off_its_site_Å": 0.29, "largest_move_of_a_host_atom_Å": 0.44, "the_cell's_moment_μB": 0, "highest_filled_orbital": {"eV": 0.58, "percent_on_the_guest": 24}, "lowest_empty_orbital": {"eV": 2.91, "percent_on_the_guest": 6}}}}}, "structure": {"host": {"relaxed_in": "r²SCAN", "relaxed_by": "our DFT code", "origin_choice": 2, "cell": {"a": 4.247}, "sites": [["Cu", "4b", 0, 0, 0], ["O", "2a", 0.25, 0.25, 0.25]], "starting_structure": "a measured one from the Crystallography Open Database"}, "defect_in_r²SCAN": {"supercell_vectors_Å": [[0.0, -4.247, -8.493], [-8.493, 0.0, 4.247], [-4.247, 8.493, 0.0]], "the_16_nearest_atoms_from_the_guest_by_charge_Å": {"+2": [["O", 1.27, 1.2, 1.2], ["O", -1.23, -1.23, -1.22], ["Cu", -2.05, 2.0, -0.01], ["Cu", -2.03, -0.01, 2.03], ["Cu", 2.04, 0.0, -2.03], ["Cu", 2.06, -2.01, 0.01], ["Cu", -0.01, 2.04, -2.03], ["Cu", 0.02, -2.06, 2.03], ["Cu", 0.12, 2.24, 2.2], ["Cu", -0.08, -2.26, -2.21], ["Cu", -2.27, -2.25, -0.09], ["Cu", -2.28, -0.11, -2.24], ["Cu", 2.29, 2.23, 0.08], ["Cu", 2.29, 0.09, 2.24], ["O", -0.99, -1.01, 3.15], ["O", 1.0, 1.01, -3.15]], "+1": [["O", -1.29, -1.27, -1.27], ["O", 1.3, 1.27, 1.27], ["Cu", 2.09, -2.06, -0.01], ["Cu", -2.11, 2.05, 0.0], ["Cu", -0.02, 2.06, -2.1], ["Cu", 2.06, -0.01, -2.1], ["Cu", 0.01, -2.09, 2.08], ["Cu", -2.08, -0.01, 2.1], ["Cu", 0.11, 2.25, 2.24], ["Cu", -0.12, -2.28, -2.24], ["Cu", 2.29, 2.26, 0.1], ["Cu", 2.29, 0.1, 2.27], ["Cu", -2.31, -2.26, -0.12], ["Cu", -2.32, -0.13, -2.26], ["O", -1.04, 3.14, -1.02], ["O", 1.03, -3.16, 0.99]], "0": [["O", 1.74, 0.94, 1.14], ["O", -0.76, -1.6, -1.44], ["Cu", -1.97, 2.08, -0.03], ["Cu", -1.94, -0.17, 2.13], ["Cu", 0.29, 1.98, -2.21], ["Cu", 0.63, 2.02, 2.14], ["Cu", -1.83, -0.46, -2.39], ["Cu", 0.3, -2.34, 2.05], ["Cu", -1.84, -2.52, -0.29], ["O", -2.96, 0.93, 1.05], ["O", -0.76, 3.0, -1.09], ["Cu", 2.4, -0.18, -2.24], ["Cu", 2.67, 2.03, 0.03], ["Cu", 2.46, -2.33, -0.07], ["O", -0.78, -1.26, 3.07], ["Cu", 2.73, -0.19, 2.14]]}}}, "notes": {"on all the methods": ["Charges from +2 to 0 were calculated, in a supercell of 54 atoms whose images lie 9.5 Å apart. There, at one mean-value k-point, away from Γ, VASP relaxed 22 defect structures with PBEsol, and then, with r²SCAN, the best at each charge that the defect held. A relaxation stops, often at its first step in the second functional, once it is predicted to gain under 4 meV more in the first or 8 meV in the second (16 after its first step), and that gain is counted. One that runs out of steps may have up to 50 meV left. The size correction (after Kumagai and Oba) uses a static permittivity of 9.2. Of the structures in PBEsol, 12 began from random distortions, at charges of +2, +1 and 0. Where PBEsol left other forms near the best there, the lowest few were relaxed in r²SCAN too. That stage found no clearly lower state that is counted.", "With r²SCAN, VASP also ran the states that are stable or nearly so in a larger supercell, of 120 atoms whose images lie 12.7 Å apart, but at a charge of +2, a filled level lies too near an empty one there to be sure that it holds its electrons. So they all keep the first cell's energies, of which that state's is less sure than usual.", "Only the nearest neighbours are listed, so longer bonds may be left out.", "Every value leaves out spin–orbit coupling, which in r²SCAN narrows the host's gap by 0.09 eV (11%).", "The host was relaxed with its symmetry kept. On a coarser k-mesh that both codes took, VASP's gap with the supercell's PAW files differs from our DFT code's in HSE06 by +0.007 eV (+0.4%), and in DD-RSH-CAM by +0.018 eV (+0.8%).", "DD-RSH-CAM's share of exact exchange comes from the electronic permittivity in r²SCAN, and wasn't made self-consistent. Fitted to the screening in the random-phase approximation on r²SCAN's bands, its inverse range is 1.37 Å⁻¹.", "The search can still miss a lower structure. In 91 settled defects of a random sample, twelve further random starting structures at each charge that they held lowered the least energy at some Fermi level by over 0.1 eV in 11, in r²SCAN's first supercell. The median of those falls was 0.4 eV (17% of the gap), and the largest 1.9 eV. Counting unstable charges too, 27 of 424 states fell by over 0.1 eV. This record's values include no such further random structures.", "To scale any error here, 0.1 eV is 4.9% of this crystal's gap in HSE06. The tests and other runs of ours that the methods' notes cite mostly used earlier builds of the programs."], "on r²SCAN": ["Aligned by the mean electrostatic potential, HSE06's valence-band top lies 0.82 eV below r²SCAN's, and its conduction-band bottom 0.42 eV above r²SCAN's, whose gap is 0.79 eV with the supercell's settings. Unless it is said below, a deep level stays put while those edges move, so its depth changes by that edge's shift.", "These energies put the crystal 34 meV per atom above its competing phases of other formulas, so it is taken as level with them, which narrows the chemical potentials' range or fixes them.", "At a charge of +1 the defect can capture an electron from the conduction-band bottom, which frees 1.28 eV. The atoms then move, by 7.8 amu^½ Å in mass-weighted distance, and give 0.15 eV to phonons, so the emission peaks at 1.14 eV. Of that relaxation, 0.02 eV is the correction for the cell's size, mostly for the ions' polarisation beyond it. The motion and its forces are only those within the cell. By the forces that set off that motion, the phonons' mean energy is 35 meV. That makes the band 0.17 eV wide at half its height in the cold, and 0.22 eV at 300 K. The two states' parabolas cross 2.2 eV up, which is the classical barrier to capture without light. Any error in HSE06's gap passes into these energies. Stiff modes rule the phonons' mean energy, and far softer ones the atoms' motion, so that Huang–Rhys factor can't be trusted. In our tests of an earlier version of this method in GaN, emission peaks were 0.15 to 0.9 eV too low, or 4 to 26% of its gap.", "No run was made at a negative charge, since the search stops where PBEsol shows no level of the defect's own for more electrons, so such a state isn't ruled out. That near the valence-band top, and at so high a charge, (+2/+1) may not lie in the gap at all, given the error of the correction for the cell's size.", "O₂ is taken as no richer than at 1000 K and 1 bar, and all else is at 0 K.", "The supercell's shape and volume were held, and the strain around this In reaches its images, so the formation energies may be too high or too low.", "The level (+2/+1) lies inside r²SCAN's own valence band, and would leave the gap if it moved with that edge to HSE06's. The level (+1/0) lies inside r²SCAN's own valence band, and would leave the gap if it moved with that edge to HSE06's.", "The chemical potentials rest on energies at 0 K in r²SCAN, by our DFT code, of the elements, the host and any competing phases, each relaxed within its symmetry and searched for lower magnetic states in small cells. Those phases were picked from lists of known and predicted crystals by earlier calculations and learned potentials' estimates, so one may have been missed. Unmeasured cells that seem to be only the host with a little of the guest weren't counted."], "on HSE06": ["Our DFT code then relaxed the perfect cell and three of the defect's structures in HSE06, on the same lattice. The perfect cell's atoms moved by up to 0.01 Å, which gained 0.01 eV, and the defect's structures were given the same moves beforehand. The valence-band top is the perfect cell's highest level, moved by HSE06's step from its k-point to the true top, and the gap of 2.0 eV is HSE06's by our DFT code.", "At each structure's end our DFT code searched for a lower electronic state, with the net spin free. The atoms were held in that search, so it can miss a state that is lower only once they have moved. For the states that count it found none more than 0.03 eV lower.", "No negative state was found to be stable in the gap.", "Counting from the valence-band top, the study from r²SCAN's energies, in the same gap, has (+2/+1) at 0.20 eV; (+1/0) at 0.75 eV.", "The defect's own relaxation in HSE06 gained 0.07 eV at +2, 0.03 eV at +1 and 0.06 eV at 0.", "Of that relaxation, 0.02 eV is the correction for the cell's size, mostly for the ions' polarisation beyond it. The motion and its forces are only those within the cell. By the forces that set off that motion, the phonons' mean energy is 47 meV. That makes the band 0.24 eV wide at half its height in the cold, and 0.28 eV at 300 K. The two states' parabolas cross 1.8 eV up, which is the classical barrier to capture without light. Any error in HSE06's gap passes into these energies. Stiff modes rule the phonons' mean energy, and far softer ones the atoms' motion, so that Huang–Rhys factor can't be trusted. This hybrid's light, as it's calculated here, wasn't checked against measurement.", "No run was made at a negative charge, since the search stops where PBEsol shows no level of the defect's own for more electrons, so such a state isn't ruled out."], "on DD-RSH-CAM": ["Our DFT code then relaxed the perfect cell and three of the defect's structures in DD-RSH-CAM, on the same lattice. The perfect cell's atoms moved by up to 0.01 Å, which gained 0.01 eV, and the defect's structures were given the same moves beforehand. The valence-band top is the perfect cell's highest level, moved by DD-RSH-CAM's step from its k-point to the true top, and the gap of 2.3 eV is DD-RSH-CAM's by our DFT code. DD-RSH-CAM's share of exact exchange falls from 100% at short range to 12% at long range, which is the inverse of the crystal's electronic permittivity, and is half way between at 0.3 Å. In our tests DD-RSH-CAM gives Cu₂O its measured gap, but makes those of CuCl, CuBr and CuI 0.5 to 0.8 eV too wide.", "At each structure's end our DFT code searched for a lower electronic state, with the net spin held, since that search didn't finish in the perfect cell. The atoms were held in that search, so it can miss a state that is lower only once they have moved. For the states that count it found none more than 0.03 eV lower.", "As the Fermi level rises through the gap, the defect's charge seems to go from +1 to 0. (+1/0) isn't settled, and came out 1.66 eV above the valence-band top and 0.68 eV below the conduction-band bottom. No negative state was found to be stable in the gap.", "Counting from the valence-band top, the study from r²SCAN's energies, in HSE06's gap of 2.0 eV, has (+2/+1) at 0.20 eV; (+1/0) at 0.75 eV.", "The defect's own relaxation in DD-RSH-CAM gained 0.14 eV at +2, 0.06 eV at +1 and 0.11 eV at 0.", "The following capture's numbers are only for information, and aren't settled, since its level isn't. At a charge of 0 the defect can capture a hole from the valence-band top, which frees 1.66 eV. The atoms then move, by 6.1 amu^½ Å in mass-weighted distance, and give 0.23 eV to phonons, so the emission peaks at 1.43 eV. Of that relaxation, 0.05 eV is the correction for the cell's size, mostly for the ions' polarisation beyond it. The motion and its forces are only those within the cell. By the forces that set off that motion, the phonons' mean energy is 32 meV, and so the Huang–Rhys factor is 7.2. That makes the band 0.20 eV wide at half its height in the cold, and 0.27 eV at 300 K. The two states' parabolas cross 2.2 eV up, which is the classical barrier to capture without light. Any error in DD-RSH-CAM's gap passes into these energies.", "No run was made at a negative charge, since the search stops where PBEsol shows no level of the defect's own for more electrons, so such a state isn't ruled out."]}, "run_times": ["HSE06 single point, with a search for lower states, in our DFT code, 2 runs (54 atoms): 329 to 422 s each on 8 vCPUs (AMD EPYC, Intel Xeon).", "HSE06 relaxation, with a search for lower states, in our DFT code, 5 runs (54 atoms): 165 to 1,074 s each on 8 vCPUs (AMD EPYC, Intel Xeon).", "HSE06 band edges of the host in our DFT code (6 atoms): 7 s on 16 vCPUs (AMD EPYC).", "DD-RSH-CAM single point, with a search for lower states, in our DFT code, 2 runs (54 atoms): 1,931 to 2,139 s each on 8 vCPUs (AMD EPYC).", "DD-RSH-CAM relaxation, with a search for lower states, in our DFT code, 4 runs (54 atoms): 234 to 1,907 s each on 8 vCPUs (AMD EPYC, Intel Xeon).", "DD-RSH-CAM band edges of the host in our DFT code (6 atoms): 8 s on 16 vCPUs (AMD EPYC).", "HSE06 single point of a reference in our DFT code, 2 runs (1 atoms): 26 to 38 s each on 8 vCPUs (AMD EPYC).", "r²SCAN single point, with a search for lower states, in our DFT code, 4 runs (54 atoms): 74 to 494 s each on 8 vCPUs (Intel Xeon).", "r²SCAN single point of a reference in our DFT code, 2 runs (1 atoms): 4 s each on 8 vCPUs (AMD EPYC).", "G₀W₀ of the host in our DFT code (6 atoms): 28 s on 16 vCPUs (Intel Xeon).", "G₀W₀ of a doped supercell in our DFT code (54 atoms): 100 s on 16 vCPUs (Intel Xeon)."]}